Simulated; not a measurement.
{"formula": "Pd7As2Se2", "space_group": "C2/m", "property": "Bader charges", "method": {"name": "r²SCAN, with Bader's analysis of the density", "program": "our DFT code", "known_error": "In our tests on over 100 crystals, our DFT code's and VASP's mean charges of an element differed by 0.01 e in the median, and by about 0.3 e at most, in perchlorates, where our DFT code's match a calculation with all the electrons."}, "notes": ["A Bader charge is not an oxidation state: in a salt it's usually smaller, and in an alloy it also counts how the atoms share the space.", "Our own script averages the atoms' charges, and gives any maximum of the density on a bond between two like atoms of a non-metal or metalloid to those atoms.", "Electrons between the atoms, as in an electride, count as an atom's unless the density has a maximum there."], "values": {"mean_charges_e": {"Pd": -0.02, "As": 0.22, "Se": -0.16}, "mean_basin_volumes_Å3": {"Pd": 17.2, "As": 15.9, "Se": 19.6}}, "structure": {"cell": {"a": 7.563, "b": 9.887, "c": 5.518, "beta": 111.94}, "sites": [["Pd", "2a", 0, 0, 0], ["Pd", "4i", 0.4094, 0, 0.2099], ["Pd", "8j", 0.1782, 0.2594, 0.2035], ["As", "4h", 0, 0.3054, 0.5], ["Se", "4i", 0.1945, 0, 0.7447]], "relaxed_in": "r²SCAN", "starting_structure": "a calculated one from the Alexandria database"}, "ground_state": {"method": "r²SCAN", "program": "our DFT code", "energy_above_hull_meV_per_atom": 108, "magnetic_order": "none"}, "run_times": {"this_property": ["Our DFT code, r²SCAN single point with Bader charges (11 atoms, 490 k-points): 13 s on 16 vCPUs (AMD EPYC)."]}}